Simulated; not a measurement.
{"formula": "BaAuSF", "space_group": "Cmme", "property": "point defect", "of": {"defect": "Cl on S's site"}, "method": {"name": "DD-RSH-CAM supercell at one k-point, with the atoms held where r²SCAN left them after a search in PBEsol, and corrected for its size", "program": "VASP 6.6.1, with our DFT code for the band gap and the permittivities, and pydefect 0.10.1 for the correction", "known_error": "Seventeen donors' levels were 0.19 eV from measured ones on average, but the six deeper than 0.1 eV were 0.4 off and the worst 1.7."}, "notes": ["Charges from +1 to −1 were calculated, in a supercell of 48 atoms whose images lie 9.9 Å apart. There, at one mean-value k-point, away from Γ, VASP relaxed eleven defect structures with PBEsol, and then, with r²SCAN, the best at each charge that the defect held. A relaxation stops, often at its first step in the second functional, once it is predicted to gain under 4 meV more in the first or 8 meV in the second, and that gain is counted. One that runs out of steps may have up to 50 meV left. The size correction (after Kumagai and Oba) uses a static permittivity of 10.0 to 11.9 by axis.", "Only the nearest neighbours are listed, so longer bonds may be left out.", "The remaining notes are on the crystal's structure and ground state.", "In our tests on compounds of Rh, Ir, Pd, Pt or Au with oxygen or a halogen, the gap in r²SCAN was typically 30 to 50% narrower than HSE06's, which may itself be too wide.", "With spin–orbit coupling a gap in r²SCAN is usually too narrow, so it needn't be nearer the real one than the gap without."], "caution": "Some of these results are doubtful; see the notes after them.", "structure": {"cell": {"a": 6.247, "b": 6.217, "c": 9.185}, "sites": [["Ba", "4g", 0, 0.25, 0.3389], ["Au", "4e", 0.25, 0.25, 0], ["S", "4g", 0, 0.25, 0.8078], ["F", "4b", 0.25, 0, 0.5]], "relaxed_in": "r²SCAN", "starting_structure": "a guess, made by putting other elements into another crystal's structure, and relaxing or resizing it with learned potentials"}, "values": {"host_band_gap_eV": 3.14, "stable_charges": null, "transition_levels": [{"charges": "+1/-1", "above_valence_band_eV": null, "below_conduction_band_eV": null}]}, "ground_state": {"method": "r²SCAN", "program": "our DFT code", "energy_above_hull_meV_per_atom": 0, "magnetic_order": "none"}, "notes_on_the_results": {"notes": ["VASP then ran DD-RSH-CAM on two of the defect's structures and on the perfect cell, with the atoms held. Those are the states that were stable in r²SCAN or might become so, and the hybrid hasn't tested any other charge. The valence-band top is the perfect cell's highest level, moved by r²SCAN's step from its k-point to the true top, and the gap of 3.1 eV is DD-RSH-CAM's by our DFT code. These values leave out spin–orbit coupling, which narrows the ground state's gap by 0.19 eV. DD-RSH-CAM's share of exact exchange falls from 100% at short range to 20% at long range, which is the inverse of the crystal's electronic permittivity, and is half way between at 0.4 Å. Where a band edge is made of d levels whose shell isn't full, DD-RSH-CAM's gap can be far too wide: by 1 to 3 eV in the monoxides from MnO to NiO (Liu et al., 2020, J. Phys.: Condens. Matter 32, 015502). In our tests it is 0.7 eV too wide in TiO₂, whose shell is empty, and in LiCoO₂, whose cobalt has no moment, it is 6.5 eV where HSE06 gives 4.2.", "As the Fermi level rises through the gap, the defect's charge seems to go from +1 to −1. (+1/−1) isn't settled: at a charge of 0, its electron might trap itself in so polar a crystal, and no distortion that would trap it was calculated. Whatever that state's energy, the charges +1 and −1 cross 1.69 eV above the valence-band top and 1.45 eV below the conduction-band bottom, so the donor level is at least that deep. The charge of −1 may not be stable at all, since the state at a charge of 0 may lie lower.", "Counting from the valence-band top, the study from r²SCAN's energies, in HSE06's gap of 2.4 eV, has (+1/−1) unsettled at 1.00 eV.", "At a charge of +1, it has 2 Au at 2.45 Å and 4 Ba at 3.44 Å, where S had 2 Au at 2.36 Å and 4 Ba at 3.39 Å. At a charge of −1, it has 4 F at 3.01 Å, 5 Ba at 3.11 to 3.31 Å and 2 Au at 3.30 to 3.35 Å, where S had 2 Au at 2.36 Å, and lies 1.0 Å off the site."]}, "run_times": {"this_property": ["Our DFT code, r²SCAN DFPT permittivity and Born charges with their ground state (8 atoms, 72 k-points, further k-points of its own for the field's response): 32 s on 16 vCPUs (AMD EPYC).", "Our DFT code, RPA@r²SCAN dielectric matrix at one q-point with its ground state (8 atoms, 4 k-points, 744 empty bands, 150 eV screening cutoff): 20 s on 16 vCPUs (Intel Xeon).", "Our DFT code, DD-RSH-CAM single point (8 atoms, 75 k-points): 46 s on 16 vCPUs (Intel Xeon).", "Our DFT code, DD-RSH-CAM's screened stand-in single point with band energies (8 atoms, 75 k-points, bands at 2 k-points): 49 s on 16 vCPUs (Intel Xeon).", "Our DFT code, HSE06 single point with band energies (8 atoms, 75 k-points, bands at 2 k-points): 29 s on 16 vCPUs (AMD EPYC).", "Our DFT code, r²SCAN single point with band energies (8 atoms, 128 k-points, bands at 4 k-points): 15 s on 4 vCPUs (Intel Xeon).", "Our DFT code, r²SCAN DFPT Γ-point phonons, permittivity and Born charges with their ground state (8 atoms, 72 k-points, further k-points of its own for the field's response): 55 s on 16 vCPUs (AMD EPYC).", "pydefect, finite-size charge corrections, 17 runs: 2 s each on 4 vCPUs, summing to 34 s.", "Its runs, timed or not, include those on the perfect crystal, and the semilocal search for the defect's structures."]}}